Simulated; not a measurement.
{"formula": "TmPd2Si2", "space_group": "I4/mmm", "property": "surface energy and work function", "of": {"face": "(0 0 1)", "terminations": ["Tm, with Si at 1.15 Å beneath it as cut", "Si, with 2 Pd at 1.33 Å beneath it as cut"]}, "method": {"name": "r²SCAN on a slab", "program": "our DFT code", "known_error": "In our r²SCAN tests, work functions were 0.2 eV too low on average and up to 0.7 (37 faces of 16 crystals), and five elements' mean surface energies within 21% of measurement; compounds' are untested."}, "notes": ["The surface stress is rough: in our test on one face of a metal, it went from 0.8 to 1.9 N/m with the mesh and the thickness.", "The cut breaks 23.8 Tm–Pd (3.21 Å), 23.8 Tm–Si (3.12 Å) and 6.0 Si–Si (2.29 Å) bonds per nm², for the two new faces together.", "The slab's two sides differ, so its energy and stress are their means, and any pair of numbers is in the order of the terminations.", "The slab is bare and stoichiometric. A learned potential (PET-OMat) chose its cut and starting positions, from which r²SCAN relaxed it, with its middle held. A reconstruction may have been missed, and no other thickness was tried.", "The remaining notes are on the crystal's structure and ground state.", "Tm is calculated as trivalent, with its 4f electrons held in the core, so their moment and levels are left out. Its PAW file is pslibrary's, regenerated with an added f projector that was set by agreement with VASP."], "values": {"mean_surface_energy_J_per_m2": 1.81, "work_function_eV": [3.0, 4.57], "mean_tensile_surface_stress_averaged_over_directions_N_per_m": 0.1, "outer_atoms_move_out_from_slab_middle_A": [{"Tm": -0.37}, {"Si": -0.14}]}, "structure": {"cell": {"a": 4.098, "c": 9.902}, "sites": [["Tm", "2a", 0, 0, 0], ["Pd", "4d", 0, 0.5, 0.25], ["Si", "4e", 0, 0, 0.3842]], "relaxed_in": "r²SCAN", "starting_structure": "a calculated one from the Materials Project", "slab": {"atoms": 15, "thickness_A": 14.9, "surface_cell": {"a": 4.1, "b": 4.1, "gamma": 90.0}}}, "ground_state": {"method": "r²SCAN", "program": "our DFT code", "energy_above_hull_meV_per_atom": 0, "magnetic_order_without_4f_moments": "none"}, "notes_on_the_results": {"notes": ["Another cut of this face gives 1.66 J/m², as the mean of its two sides.", "Another cut of this face gives 1.9 J/m²."]}, "run_times": {"this_property": ["The learned potential PET-OMat, first guess at the structure, which DFT may not use (5 atoms): 11 s on 4 vCPUs (AMD EPYC).", "The learned potential PET-OMat, screening and relaxations of candidate slabs, 4 runs (at most 112 atoms): from 28 s (1 face) to 2.1 min (12 faces) on 16 vCPUs (AMD EPYC), summing to 4.0 min.", "Our DFT code, r²SCAN relaxation in a fixed cell, 6 runs (cell with vacuum): from 14 s (15 atoms, 81 k-points, 5 steps) to 89 s (40 atoms, 36 k-points, 5 steps) on 16 vCPUs (AMD EPYC), summing to 5.2 min.", "Our DFT code, r²SCAN single point, 8 runs: from 20 s (10 atoms, 1,372 k-points) to 2.2 min (40 atoms, 84 k-points, cell with vacuum) on 16 vCPUs (AMD EPYC), summing to 7.9 min.", "Our DFT code, r²SCAN single point, 4 runs: from 18 s (5 atoms, 14×14×14 k-mesh) to 71 s (5 atoms, 2,548 k-points) on 4 vCPUs (AMD EPYC), summing to 3.2 min.", "Together these used 4.8 vCPU-hours.", "These runs were for 6 cuts of its faces together."]}}